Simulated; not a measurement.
{"formula": "CoPdO2", "space_group": "R-3m", "property": "relaxed structure and ground state", "method": {"name": "AM05", "program": "VASP 6.6.1", "in_general": "The crystal is relaxed with density functional theory in VASP, a plane-wave PAW code, using AM05, a GGA functional, with spin. DFT starts from a learned potential's guess (PET-MAD or PET-OMat) where that lies near the starting structure, and from the starting structure too where the guess goes far. A few collinear magnetic orders are tried wherever a moment survives, and the relaxation keeps the starting symmetry unless such an order lowers it. All this is at 0 K, for perfectly ordered crystals, without zero-point energy, spin–orbit coupling, a Hubbard U or long-range dispersion forces. VASP gives the energies, forces and stresses, and our own optimiser moves the atoms and the cell, with the stress corrected for the finite cutoff."}, "values": {"volume_Å3_per_atom": 10.08, "density_g_per_cm3": 8.13, "band_gap_eV": 0.0, "magnetic_order": "none"}, "structure": {"cell": {"a": 2.815, "c": 17.617}, "sites": [["Co", "3a", 0, 0, 0], ["Pd", "3b", 0, 0, 0.5], ["O", "6c", 0, 0, 0.3874]], "relaxed_in": "AM05", "starting_structure": "a calculated one from the Materials Project", "before_relaxation": {"space_group": "R-3m", "cell": {"a": 2.863, "c": 17.873}, "sites": [["Co", "3a", 0, 0, 0], ["Pd", "3b", 0, 0, 0.5], ["O", "6c", 0, 0, 0.3875]]}}, "notes_on_the_results": {"notes": ["Relaxed CoPdO₂: space group R-3m, 4 atoms in the primitive cell, 10.08 Å³ per atom, 8.13 g/cm³", "Neighbours: Co has 6 O at 1.88 Å [CoO₆ octahedron, angles 83 to 97°]. Pd has 2 O at 1.98 Å (180° apart) and 6 Pd at 2.82 Å. O has 3 Co at 1.88 Å and 1 Pd at 1.98 Å. The shortest Co–Co distance is 2.82 Å and Co–Pd 3.36 Å.", "Elemental O couldn't be calculated in AM05, so there is no formation energy.", "Magnetism: no moments. No lower state came from starting with parallel or opposed spins.", "Band gap (AM05): none, so it is a metal. The density of states at the Fermi level, averaged over about 0.1 eV, is 0.16 per eV per atom."]}, "run_times": {"this_calculation": ["VASP, AM05 single point, 14 runs (light settings): from 15 s (4 atoms, 432 k-points) to 84 s (8 atoms, 216 k-points, spin-polarised) on 16 vCPUs, summing to 9.0 min.", "The learned potential PET-OMat, finite-difference Hessian to precondition DFT's relaxation, 2 runs (4 atoms): 11 to 14 s each on 4 vCPUs (AMD EPYC).", "VASP, AM05 relaxation, 2 runs (4 atoms, 3 steps): 67 s (578 k-points) and 2.4 min (2,700 k-points) on 16 vCPUs (AMD EPYC).", "VASP, AM05 single point with band energies (4 atoms, 1,323 k-points, bands at 267 k-points): 31 s on 16 vCPUs (Intel Xeon).", "Together these used 3.5 vCPU-hours."]}}